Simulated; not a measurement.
{"formula": "Ta3Se4", "space_group": "P6_3/m", "property": "plasma frequency and Fermi velocity", "method": {"name": "r²SCAN", "program": "The DFT code and BoltzTraP2 26.3.1", "known_error": "In our tests on 28 metals, its plasma frequencies missed the measured ones by 13% in the median and were mostly too high, most of all in the magnets Fe and FeSn, at 1.7 and 2.6 times the measured."}, "notes": ["BoltzTraP2 interpolated the bands from 210 irreducible k-points. The sums over the Fermi surface are at 300 K, without spin–orbit coupling. The plasma frequency is Drude's, unscreened. All electrons are taken to have one mean free path λ, which isn't calculated. Correlations that make electrons heavier are left out."], "caution": "Some of these results are doubtful; see the notes after them.", "structure": {"cell": {"a": 10.112, "c": 3.435}, "sites": [["Ta", "6h", 0.4865, 0.1038, 0.25], ["Se", "2c", "1/3", "2/3", 0.25], ["Se", "6h", 0.3415, 0.2779, 0.25]], "relaxed_in": "r²SCAN", "starting_structure": "a calculated one, made by putting other elements into a structure from the Materials Project or the Crystallography Open Database and relaxing it with the learned potential PET-OMat"}, "values": {"plasma_frequency_eV": 1.96, "rms_fermi_velocity_1e5_m_per_s": 2.65, "resistivity_times_mean_free_path_1e-16_ohm_m2": 39.8, "lowest_plasma_frequency_eV": 0.61, "highest_plasma_frequency_eV": 3.28, "resistivity_times_mean_free_path_along_best_axis_1e-16_ohm_m2": 14.7, "resistivity_times_mean_free_path_along_worst_axis_1e-16_ohm_m2": 272}, "ground_state": {"method": "r²SCAN", "program": "dft", "energy_above_hull_meV_per_atom": 0, "magnetic_order": "none"}, "notes_on_the_results": {"notes": ["The plasma frequency is 0.61 eV in the ab plane and 3.28 along c, with a root mean square of 1.96. On their own k-mesh, these sums have 0.45 states per eV and atom at the Fermi level.", "The resistivity times λ is 272 × 10⁻¹⁶ Ω m² in the ab plane and 14.7 along c, with a harmonic mean of 39.8.", "Its free electrons move almost only along one direction. Such a metal often opens a gap by a Peierls distortion, which needs a larger cell or less symmetry than the relaxation allows."]}, "run_times": {"this_property": ["r²SCAN single point with band energies, 5 runs (14 atoms, 192 k-points): from 12 s (bands at 90 k-points) to 26 s (bands at 210 k-points) on 16 vCPUs (AMD EPYC), summing to 94 s.", "BoltzTraP2, band interpolation and Boltzmann transport, 3 runs (14 atoms, 5 bands): from 3 s (90 irreducible k-points) to 4 s (40 irreducible k-points) on 4 vCPUs (AMD EPYC), summing to 10 s.", "Together these used 26 vCPU-minutes."]}}